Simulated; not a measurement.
{"fragment": "SiClI3", "formula": "SiClI3", "face": "tetragonal MoSi₂(112)", "about": "Part of a network of reactions for the thermal atomic layer deposition of MoSi2 on itself. The slab was cut from the crystal at rev-vdW-DF2's lattice (a = 3.215, c = 7.867 Å), and is 8.3 Å thick, with its lowest 57% of atoms held and Si outermost. In rev-vdW-DF2 it had the lowest surface energy of 19 endings of 9 low-index faces that aren't polar, each in its smallest cell, at chemical potentials midway between those of the film's equilibria with its two neighbouring solids. In rev-vdW-DF2's tests of this slab with Cl, CO and an adatom, a finer k-mesh than the energies' moved an energy of adsorption by up to 0.02 eV (1.8%), a wider cell (where the site was the same) by 0.03 eV (2.3%), and more held layers by 0.09 eV (7.4%), where the percentages are of those energies' mean size. Its outer atoms shift off their symmetric places, in patterns that lie within 0.02 eV a cell of one another. The film is taken to be this form of the crystal, though it may grow in another, or be amorphous.", "method": "Plane-wave PAW DFT. rev-vdW-DF2 made the structures and vibrations, from starts that learned potentials proposed, and r²SCAN+rVV10, optB88-vdW and RPBE are single points on those structures. optB88-vdW is close kin to rev-vdW-DF2, so their agreement shows little, and RPBE has no dispersion, so it binds large fragments too weakly. A star marks what is adsorbed. Each fragment is alone in its cell on a clean face, where a film that grows is crowded and rough. Energies are electronic, with no zero-point energy unless they say so. The slab is Mo24Si60, with its lowest 48 atoms held, in a cell of 1.24 nm² by 27.5 Å, with a dipole correction. Its k-mesh is 2×2 shifted for structures and 3×3 for energies, which are extrapolated from a Gaussian smearing of 0.2 eV. Each energy had a search for lower electronic states. rev-vdW-DF2's also tested for a magnet, and the other methods have spin only where it found one. Free molecules and solids were relaxed in rev-vdW-DF2 too, in cells and meshes of their own, and each method has one cutoff for them and the slab. Atoms count as bonded within 1.22 times the sum of their covalent radii plus 0.1 Å, and hollows of different stacking aren't told apart. Wavenumbers are with the slab held still, so by the reduced mass the stretch of a bond to one of its atoms is too low, by up to about half where that atom is much the lighter.", "search": "The learned potential PET-MAD relaxed 112 starts, which were made by bringing the free molecule down onto the face, so a form that lies behind a barrier isn't among them. It then tried 96 changes to the lowest. Another learned potential relaxed 144 more starts. DFT relaxed 6 of the proposed structures. Its state came from none of those searches' starts, but from a second search or a saddle's descent.", "known_errors": ["Against 9 binding energies of H, O and small molecules on Ru, Rh and Ir, derived from measurements, the mean absolute error was 0.33 eV (29% of the mean size) in rev-vdW-DF2, 0.49 (43%) in r²SCAN+rVV10, 0.33 (29%) in optB88-vdW and 0.29 (25%) in RPBE. In rev-vdW-DF2, all of them were too strong. RPBE's error is mostly that of NH₃ and two alkanes, which it binds too weakly or not at all. In rev-vdW-DF2, 7 differences between them of over 0.2 eV (0.61 on average) were 25% off, and 100% had the right sign. So rev-vdW-DF2 missed our pass mark (0.2 eV and 25%, with differences under 50% off and 85% right in sign). Trends between faces are barely tested. No measured case had a halogen, a precursor or a large ligand, or was on Mo or a compound.", "A random 75 early fragments were searched again, about three times as hard and from another seed. In rev-vdW-DF2 that found a state over 0.1 eV lower (3% of a mean formation energy) in 6 of them, by at most 0.8 eV. The larger ones among them had had about 50 to 65 starts on PET-MAD, where later ones have 112."], "adsorption_energy_eV": {"reaction": "SiClI3(g) → SiClI3*", "r²SCAN+rVV10": -1.88, "optB88-vdW": -2.08, "RPBE": -0.68, "signs": "agree"}, "formation_energy_eV": {"reaction": "HCl(g) + SiH4(g) + 3 HI(g) → SiClI3* + 4 H2(g)", "r²SCAN+rVV10": -4.74, "optB88-vdW": -4.91, "RPBE": -3.08, "signs": "agree"}, "in_rev-vdW-DF2": {"bonded": "I to 1 Si (×3)", "bonds_to_the_slab_Å": {"I3–Si(s)": [2.72], "I4–Si(s)": [2.6], "I5–Si(s)": [2.58]}, "own_bonds_Å": {"Cl1–Si2": 2.13, "Si2–I3": 2.75, "Si2–I4": 2.98, "Si2–I5": 3.12}, "bader_charge_e": -0.74, "bader_charges_e": {"Cl1": -0.72, "Si2": 1.05, "I3": -0.33, "I4": -0.36, "I5": -0.38}, "work_function_eV": {"clean": 4.58, "with_it": 4.88}, "largest_move_of_a_slab_atom_Å": 0.09, "wavenumbers_cm-1": "27 28 31 37 46 60 66 73 84 98 104 126 157 224 441", "poses_and_their_eV_above_it_on_the_structures_mesh": [["I to 1 Si (×3)", 0.0], ["I to 1 Si", 1.12]], "structure_Å": "Cl1 0.00 0.00 4.57; Si2 0.51 0.08 2.50; I3 3.24 0.00 2.74; I4 0.31 3.04 2.67; I5 0.28 -3.03 2.63; Si(s) 3.45 -0.07 0.03; Si(s) 0.29 3.12 0.06; Si(s) 0.34 -3.31 0.07"}, "run_times": ["a search for a fragment's poses with the learned potential PET-MAD (89 atoms): 582 s on 16 vCPUs (AMD EPYC).", "relaxations with a learned potential, and not DFT (89 atoms): 20 s on one shared H100.", "rev-vdW-DF2 relaxation of a slab, 7 runs (84 to 89 atoms): 23 to 280 s each on 16 vCPUs (AMD EPYC, Intel Xeon).", "rev-vdW-DF2 single point on a slab, with a search for lower electronic states, 3 runs (84 to 89 atoms): 18 to 270 s each on 16 vCPUs (AMD EPYC).", "r²SCAN+rVV10 single point on a slab, with a search for lower electronic states, 2 runs (84 to 89 atoms): 123 to 130 s each on 16 vCPUs (AMD EPYC).", "optB88-vdW single point on a slab, with a search for lower electronic states, 2 runs (84 to 89 atoms): 34 to 147 s each on 16 vCPUs (AMD EPYC, Intel Xeon).", "RPBE single point on a slab, with a search for lower electronic states, 2 runs (84 to 89 atoms): 23 to 45 s each on 16 vCPUs (AMD EPYC, Intel Xeon).", "rev-vdW-DF2 force constants of an adsorbate by finite differences in the DFT code (89 atoms): 404 s on 16 vCPUs (Intel Xeon)."]}